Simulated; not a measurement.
{"formula": "Sr2MgIn2", "space_group": "C2/m", "property": "relaxed structure and formation energy", "method": {"name": "r²SCAN", "program": "dft", "known_error": "On alloys and other crystals with few anions or none in our tests, it missed measured formation enthalpies by 0.05 eV per atom and volumes by 1.5% on average. Its competing phases and elements may have used any of our builds. Put on one zero, their energies agreed within 0.13 meV per atom in nine of ten, but about one magnetic run in fifty ended in another state."}, "notes": ["A learned potential took the relaxation's first steps, and DFT finished it. No distortion of lower symmetry was looked for, except any that an order of spins or orbitals brings, so the crystal may be unstable against one.", "The hull is built from a list of measured and predicted phases of these elements, in the same method. Most of those were relaxed by a learned potential and then loosely by DFT, which in a few left the potential's cell as it was.", "The states at the Fermi level are averaged over about 0.1 eV.", "A label such as Sr1 counts that element's sites, in the structure's order.", "The formation energy is relative to fcc Sr (ferromagnetic in r²SCAN, unlike the real metal; the moments lower that metal by about 8 meV per Sr atom), hcp Mg and tetragonal In.", "Our list of phases has no other structure of this formula, so none was compared."], "values": {"formation_energy_eV_per_atom": -0.455, "energy_above_hull_meV_per_atom": 28, "cohesive_energy_eV_per_atom": 2.47, "band_gap_eV": 0.0, "states_at_fermi_level_per_eV_per_atom": 0.81, "unenhanced_sommerfeld_coefficient_mJ_per_K2_per_mol_of_atoms": 1.92, "density_g_per_cm3": 4.32, "volume_Å3_per_atom": 33.02, "magnetic_order": "none", "dimensions_of_bonding": 3, "is_polar": false, "nearest_neighbours_Å": {"Mg–In": 2.94, "In–In": 2.97, "Sr–In": 3.51}, "neighbours": {"Sr1": "6 In (2 at 3.51, 2 at 3.57 and 2 at 3.59 Å), 4 Mg (2 at 3.55, 1 at 3.65 and 1 at 3.73 Å) and 4 Sr (1 at 4.20, 1 at 4.28 and 2 at 4.35 Å) [1 more In at 4.04 Å]", "Sr2": "6 In at 3.51 to 3.64 Å, 2 Mg at 3.88 Å and 6 Sr (1 at 4.10, 1 at 4.28 and 4 at 4.35 Å)", "Mg": "4 In (2 at 2.94, 1 at 3.07 and 1 at 3.10 Å), 6 Sr at 3.55 to 3.88 Å and 2 Mg at 3.89 Å", "In1": "3 Mg (2 at 2.94 and 1 at 3.10 Å), 1 In at 2.97 Å and 5 Sr (1 at 3.51, 2 at 3.57 and 2 at 3.59 Å)", "In2": "1 In at 3.01 Å, 1 Mg at 3.07 Å and 7 Sr at 3.51 to 3.64 Å"}, "lowest_mixture_of_other_formulas": [{"formula": "SrMgIn", "space_group": "P4/nmm", "share_of_atoms": 0.6, "formation_energy_eV_per_atom": -0.428, "structure_is_by_analogy": true}, {"formula": "SrIn", "space_group": "Fdd2", "share_of_atoms": 0.4, "formation_energy_eV_per_atom": -0.564, "structure_is_from": "the Materials Project"}], "energy_above_that_mixture_meV_per_atom": 28}, "structure": {"cell": {"a": 12.416, "b": 4.985, "c": 12.114, "beta": 118.26}, "sites": [["Sr", "4i", 0.0036, 0, 0.3284], ["Sr", "4i", 0.1867, 0, 0.1051], ["Mg", "4i", 0.2775, 0, 0.6339], ["In", "4i", 0.3643, 0, 0.4328], ["In", "4i", 0.4844, 0, 0.1157]], "relaxed_in": "r²SCAN", "before_relaxation": {"source": "a calculated one from the Alexandria database", "space_group": "C2/m", "cell": {"a": 12.456, "b": 4.998, "c": 12.12, "beta": 117.92}, "sites": [["Sr", "4i", 0.0036, 0, 0.3293], ["Sr", "4i", 0.187, 0, 0.1049], ["Mg", "4i", 0.2782, 0, 0.6363], ["In", "4i", 0.3634, 0, 0.4321], ["In", "4i", 0.4831, 0, 0.117]]}}, "notes_on_the_results": {"notes": ["The relaxed crystal is itself among the listed phases, one from Alexandria.", "No lower state came from starting with parallel or opposed spins. The first, coarse run had moments, which died in the relaxation."]}, "run_times": {"relaxation_and_ground_state": ["The learned potential PET-MAD, first guess at the structure, which DFT may not use (10 atoms): 11 s on 4 vCPUs (Intel Xeon).", "r²SCAN single point, 4 runs (10 atoms): from 9 s (120 k-points, light settings) to 25 s (30 k-points, spin-polarised) on 4 vCPUs (AMD EPYC), summing to 53 s.", "r²SCAN single point, 8 runs: from 9 s (10 atoms, 120 k-points, spin-polarised, light settings) to 36 s (20 atoms, 64 k-points, spin-polarised, light settings) on 16 vCPUs (AMD EPYC), summing to 2.4 min.", "r²SCAN relaxation, 2 runs (10 atoms, 128 k-points, spin-polarised, 5 steps): 28 to 31 s each on 16 vCPUs (AMD EPYC).", "r²SCAN single point with band energies (10 atoms, 128 k-points, bands at 236 k-points): 16 s on 16 vCPUs (AMD EPYC).", "Together these used 63 vCPU-minutes."]}}